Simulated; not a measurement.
{"formula": "Hf2MoCr3", "space_group": "R-3m", "property": "magnetic moments under pressure", "method": {"name": "r²SCAN, from cells of slightly less and more volume with the shape and atoms relaxed, at 0 K", "program": "dft", "known_error": "In our tests of r²SCAN on three strongly magnetic metals, the net moment's fall with pressure was within 12% of the measured one in two of them, but three times too small in YFe₂, and in 29 crystals whose d ln m/d ln V was 1 or more, another meta-GGA found no magnetic order in half, and typically differed by a factor of two in the rest."}, "notes": ["r²SCAN can give V, Cr or Mn moments that are too large, or that the real metal lacks, and may then make it far too soft. In one test, on ten metals in which a third or more of the atoms were of those elements and had at least 1 μB, three bulk moduli were 24 to 43% below the measured ones, and the rest within 18%.", "The values leave out spin–orbit coupling.", "The remaining notes are on the crystal's structure and ground state.", "r²SCAN puts the magnetic metals Cr, Fe and Co too low in energy beside many of their compounds, so one that has been made can seem unstable, most of all where that element is among its competing phases.", "r²SCAN can give a metal moments that are too large, or that the real one lacks, and can choose the wrong order."], "caution": "Some of these results are doubtful; see the notes after them.", "values": {"log_moment_slope_with_log_volume": 9.59, "hydrostatic_bulk_modulus_GPa": 101}, "structure": {"cell": {"a": 5.129, "c": 12.561}, "sites": [["Hf", "6c", 0, 0, 0.3756], ["Mo", "3a", 0, 0, 0], ["Cr", "9d", 0.5, 0, 0.5]], "relaxed_in": "r²SCAN", "starting_structure": "a calculated one from the Alexandria database"}, "ground_state": {"method": "r²SCAN", "program": "dft", "energy_above_hull_meV_per_atom": 83, "magnetic_order": "antiferromagnetic"}, "notes_on_the_results": {"notes": ["With 2% less and more volume (steps of 0.02 in ln V), and the shape and atoms relaxed, in the same magnetic order, the pressure changes by +1.98 and −2.05 GPa, which is a bulk modulus of 101 GPa. Each 1% of volume changes a by 0.38% and c by 0.24%.", "The integral of the spin density's size, which is 0.98 μB per atom, changes by −22.25% when squeezed and by +16.11% when stretched, so d ln m/d ln V is 9.59.", "Its elastic constants give a hydrostatic bulk modulus of 107 GPa instead, so the modulus and any slopes are rough.", "The remaining notes are on the crystal's structure and ground state.", "In its magnetic order, a distortion strains the crystal by up to 1.8% and shifts atoms by up to 0.01 Å, which is averaged out in the structure that is given."]}, "run_times": {"this_property": ["r²SCAN relaxation in a fixed cell, 9 runs (12 atoms, 490 k-points, spin-polarised): from 68 s (3 steps) to 2.6 min (4 steps) on 16 vCPUs (AMD EPYC), summing to 15 min."]}}